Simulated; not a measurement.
{"formula": "HfSnF6", "space_group": "C2/m", "property": "Mössbauer parameters", "of": {"nucleus": "119Sn"}, "method": {"name": "r²SCAN", "program": "dft", "known_error": "In our tests its isomer shifts missed 27 measured ones by 0.12 mm/s on average, and its splittings were typically a quarter off, and too large for tin(II)."}, "notes": ["The parameters are for atoms at rest. Velocities are for the γ ray of 23.87 keV. The splitting has the sign of eQVzz, for the excited level's tabulated quadrupole moment Q of −132 mb (Stone, IAEA, INDC(NDS)-0833, 2021).", "The isomer shift is against CaSnO₃ or SnO₂, from the density at the nucleus by a straight line that is fitted to the measured shifts of 27 sites. How well it ranks similar crystals hasn't been tested.", "Spin–orbit coupling is left out, which can move the gradients at and beside Hf and Sn. In our tests it moved some heavy elements' by next to nothing, and Bi's in Bi₂Se₃ by over half.", "The remaining notes are on the crystal's structure and ground state.", "The gap of a halide in r²SCAN is typically 25 to 35% too narrow, by our tests.", "With spin–orbit coupling a gap in r²SCAN is usually too narrow, so it needn't be nearer the real one than the gap without."], "caution": "The crystal's structure or ground state is in some doubt; see the notes after the results.", "structure": {"cell": {"a": 10.568, "b": 6.23, "c": 6.101, "beta": 125.18}, "sites": [["Hf", "2a", 0, 0, 0], ["Sn", "2d", 0, 0.5, 0.5], ["F", "4i", 0.2268, 0, 0.1563], ["F", "8j", 0.0351, 0.2275, 0.262]], "relaxed_in": "r²SCAN", "starting_structure": "a calculated one from the Alexandria database"}, "values": {"sites": {"Sn": {"isomer_shift_mm_per_s": 4.71, "quadrupole_splitting_mm_per_s": -0.01, "Vzz_1e21_V_per_m2": 0.144, "asymmetry": 0.06, "Vzz_axis": "at 46° to its shortest bond (to F)"}}}, "ground_state": {"method": "r²SCAN", "program": "dft", "energy_above_hull_meV_per_atom": 75, "magnetic_order": "none"}, "notes_on_the_results": {"notes": ["By Löwdin's projections, Sn's valence shell holds 1.94 s and 0.78 p electrons, of which the p orbital along the axis of Vzz holds 0.26 electrons, and the two across it 0.26 each on average. These counts move charge from anions to cations, so they compare only between sites with like neighbours, and to about 0.03 electron. In our tests an imbalance of under 0.2 electron followed the gradient poorly. In a few test crystals an s electron was worth about +3.6 mm/s of shift, and a p electron −0.4.", "The remaining notes are on the crystal's structure and ground state.", "The crystal's relaxation moved far from the starting structure.", "The crystal lies 75 meV per atom above another structure of this formula, one built by analogy with a form of ZrSnF₆, in space group P2/c."]}, "run_times": {"this_property": ["r²SCAN single point with electric field gradients (8 atoms, 6×6×6 k-mesh): 9 s on 4 vCPUs (AMD EPYC).", "r²SCAN single point (8 atoms, 6×6×6 k-mesh): 13 s on 4 vCPUs (AMD EPYC).", "Together these used 88 vCPU-seconds."]}}